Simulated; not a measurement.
{"formula": "CuSe4S2Br2", "space_group": "P-1", "property": "refractive index and optical absorption", "method": {"name": "r²SCAN+rVV10 by independent particles, moved to HSE06's gap, without excitons, local fields, phonons or spin–orbit coupling", "program": "dft", "known_error": "We have no test on magnets, and in our tests on 54 other crystals with direct gaps over 1.2 eV, it missed the refractive index measured below the gap by 3% on average."}, "notes": ["The onsets share the error of HSE06's gap. In our tests on 44 magnetic insulators of 3d metals, HSE06 missed the measured gap, mostly an edge of absorption, by 0.7 eV on average, and was usually too wide.", "The remaining notes are on the crystal's structure and ground state.", "r²SCAN binds monovalent Cu in halides too weakly against divalent Cu and the metal, by 0.3 to 0.5 eV for each Cu atom in our tests against measurement. So it makes the real CuCl, CuBr and CuI unstable, and halides with less Cu too stable.", "Without a U, the gap in r²SCAN+rVV10 of a compound with moments on an open d shell can be several times too narrow.", "r²SCAN+rVV10 can choose the wrong magnetic order, or give one to a crystal that really has none."], "caution": "Some of these results are doubtful; see the notes after them.", "structure": {"cell": {"a": 4.105, "b": 7.665, "c": 7.909, "alpha": 65.95, "beta": 87.22, "gamma": 83.97}, "sites": [["Cu", "1a", 0, 0, 0], ["Se", "2i", 0.1537, 0.2328, 0.4775], ["Se", "2i", 0.1634, 0.7208, 0.2792], ["S", "2i", 0.069, 0.5141, 0.7557], ["Br", "2i", 0.4351, 0.8636, 0.8565]], "relaxed_in": "r²SCAN+rVV10", "starting_structure": "a calculated one, made by putting other elements into a structure from the Materials Project or the Crystallography Open Database and relaxing it with the learned potential PET-OMat"}, "values": {"refractive_index_at_long_wavelengths": 2.79, "electronic_permittivity": 7.76, "refractive_index_at_589_nm": 2.88, "refractive_index_at_589_nm_by_polarisation": {"at 13° from a": 2.35, "at 15° from b": 2.81, "at 29° from c": 3.4}, "birefringence_at_long_wavelengths": 0.665, "birefringence_at_589_nm": 1.057, "abbe_number": null, "onset_of_direct_absorption_at_1_per_μm_eV": 1.4, "onset_above_band_gap_eV": 0.07, "onset_of_direct_absorption_at_10_per_μm_eV": 1.45, "direct_absorption_at_589_nm_per_μm": 6.7, "efficiency_of_an_ideal_solar_cell_0.5_μm_thick_by_direct_absorption_percent": 30.8}, "ground_state": {"method": "r²SCAN+rVV10", "program": "dft", "energy_above_hull_meV_per_atom": 33, "magnetic_order": "antiferromagnetic"}, "notes_on_the_results": {"notes": ["Every transition is moved up by 0.80 eV, which makes the least direct gap 1.40 eV, as in HSE06. The band gap in HSE06 is 1.33 eV, and without phonons nothing is absorbed between the two.", "The transition across r²SCAN+rVV10's least direct gap is weak: its Kane energy 2|p|²/m is 0.05 eV, as a mean over polarisations. The first transition at that point whose mean Kane energy is 1 eV or more lies 2.95 eV higher. But absorption is strong just above that gap, so the transition across the least direct gap doesn't describe the edge.", "The polarisations' onsets lie close together: their spread, from where one reaches 1 per μm to where all do, is 0.01 eV.", "Up to 8 eV, the mean ε₂, smoothed by 0.1 eV, has peaks of 5.8 at 1.5 eV and 9.4 at 4.6 eV.", "Light of 589 nm lies above the direct gap, so the index there is the real part of a complex one, which we haven't tested and which can change fast with the wavelength. The mean index rises by 0.3336 from 656 to 486 nm, for an Abbe number of 5.7, which doesn't count, since the crystal absorbs at or near those wavelengths.", "Sunlight (AM1.5G) offers 35.2 mA/cm² above the band gap of 1.33 eV, of which a film 500 nm thick on a mirror, with no reflection at its front, absorbs 32.3 by direct transitions. With only the radiative loss of a perfect absorber with that gap, a film's efficiency would be 30.8%. That is as uncertain as the absorption near the edge.", "The shift exceeds the gap that it corrects, so the strength of the absorption near the edge is uncertain. Where that absorption is strong, the index is uncertain too, even at long wavelengths. In a magnet one shift for all transitions is crude, and those within an ion's own shell, which colour many such crystals, are missing. Local fields would lower the index and the absorption most for light polarised perpendicular to its chains.", "The remaining notes are on the crystal's structure and ground state.", "The crystal's relaxation moved far from the starting structure."]}, "run_times": {"this_property": ["HSE06 single point with band energies (18 atoms, 20 k-points, bands at 11 k-points, spin-polarised): 70 s on 16 vCPUs (Intel Xeon).", "r²SCAN+rVV10 single point with independent-particle optics (18 atoms, 100 k-points, 50-point k-mesh for the optics, 192 bands, k·p interpolation between the k-points, spin-polarised): 85 s on 16 vCPUs (Intel Xeon).", "r²SCAN+rVV10 single point with independent-particle optics (18 atoms, 100 k-points, 1 k-point for the optics, 27 empty bands, spin-polarised): 85 s on 16 vCPUs (Intel Xeon).", "Together these used 64 vCPU-minutes."]}}